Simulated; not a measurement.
{"formula": "BiMgIrO6", "space_group": "P-31c", "property": "lattice thermal conductivity", "of": {"temperature_K": 300}, "method": {"name": "the phonons' Boltzmann equation with three-phonon, four-phonon and isotope scattering but none by spins, and wave-like tunnelling between branches, on forces from r²SCAN", "program": "The DFT code, phono3py 4.13 and FourPhonon 1.3, with our own scripts for the force constants", "known_error": "In our test of r²SCAN near 300 K on 44 crystals that are bonded in three dimensions, it lay typically 13% above single crystals' measured values and 50% above polycrystals', and one in ten was off by a factor of 2. None of those was a metal or a magnet, or held hydrogen."}, "notes": ["The crystal is taken as perfectly ordered, and any mixing of its elements on one kind of site, as in a solid solution, would usually lower the conductivity, and greatly if their masses differ widely.", "The conductivity is a mean over directions, for the perfect lattice as it is at 0 K, whether or not that survives to this temperature.", "The force constants were fitted to the forces in 78 randomly displaced supercells, with Born charges found by perturbation theory with PBEsol+U, on the crystal as relaxed in that, with a U of 2.5 eV on Ir.", "The forces are those of the antiferromagnetic state that was calculated, at 0 K. Heat that the spins carry is left out, and so is their scattering of phonons. That scattering would lower the lattice's part, above all where the spins are disordered. In our test at 300 K, MnF₂, MnO and MnTe, and NiO and Fe₂O₃ with a U, came out at 0.7 to 1.4 times their measured conductivities, but Cr₂O₃ at 3.4 times.", "The strongest bonds set the cubic forces' share, which says little of a loosely held atom.", "The carriers' medians are weighted by the heat that each mode carries, and that of the free path needn't be the product of the other two. These medians follow whichever modes still carry the heat, so more scattering can raise them.", "The carriers' speed along a direction is only its part that way, and the figures that name no direction are of the mean.", "Branches are counted from the lowest at each wavevector.", "The phonons' mesh has 405 wavevectors, and a listed mode's share of the heat is that of all its equivalent wavevectors together. The modes nearest Γ also stand for the longer waves that the mesh misses, so their shares, and those of the lowest frequencies, depend on the mesh.", "Tunnelling between branches is in the conductivity, and is left out of the shares of the heat and of the medians.", "The heat capacity and the diffusivity too are the vibrations' alone.", "Wavevectors q are in the reciprocal axes of the conventional cell.", "The vibrations are calculated without spin–orbit coupling, which can shift them with such heavy atoms.", "The remaining notes are on the crystal's structure and ground state.", "The ground state's two gaps alone don't show whether spin–orbit coupling has inverted the bands.", "With spin–orbit coupling a gap in r²SCAN is usually too narrow, unless the bands are inverted, so it needn't be nearer the real one than the gap without.", "The magnetic orders were compared without spin–orbit coupling, which is strong on Ir, and can change which is lowest.", "r²SCAN can choose the wrong magnetic order, or give one to a crystal that really has none."], "caution": "The crystal's structure or ground state is in some doubt; see the notes after the results.", "values": {"conductivity_W_per_m_K": 5.1, "conductivity_by_axis_W_per_m_K": {"a": 6.3, "b": 6.3, "c": 2.6}, "isotopically_pure_conductivity_W_per_m_K": 5.1, "conductivity_in_100_nm_grains_W_per_m_K": 3.6, "conductivity_by_axis_within_one_100_nm_grain_W_per_m_K": {"a": 4.4, "b": 4.4, "c": 2.0}, "frequency_below_which_heat_is_carried_in_100_nm_grains_cm-1": {"50%": 84, "90%": 194}, "percent_of_heat_by_the_lowest_three_branches_in_100_nm_grains": 37, "lattice_thermal_diffusivity_mm2_per_s": 1.9, "isochoric_heat_capacity_MJ_per_m3_K": 2.66, "heat_carriers": {"median_free_path_nm": 29, "median_speed_km_per_s": 2.4, "median_lifetime_ps": 12, "percent_of_heat_capacity_that_carries_half_the_heat": 1.2}, "heat_carriers_along_the_best_direction": {"median_speed_km_per_s": 1.9, "median_lifetime_ps": 12, "percent_of_heat_capacity_that_carries_half_the_heat": 0.69}, "heat_carriers_along_the_worst_direction": {"median_speed_km_per_s": 1.3, "median_lifetime_ps": 11, "percent_of_heat_capacity_that_carries_half_the_heat": 0.74}, "frequency_below_which_heat_is_carried_cm-1": {"50%": 72, "90%": 164}, "percent_of_heat_by_frequency_cm-1": {"0 to 50": 35, "50 to 100": 37, "100 to 150": 17, "150 to 200": 4, "200 to 250": 2, "250 to 300": 1, "over 300": 4}, "percent_of_heat_by_branch": {"1": 11, "2": 19, "3": 17, "4": 2, "5": 6, "6": 11, "7 to 54": 33}, "modes_that_carry_the_most_heat": [{"branch": 2, "at": "q = (1/9, 0, 0)", "equivalent_wavevectors": 6, "frequency_cm-1": 25, "speed_km_per_s": 3.1, "lifetime_ps": 89, "percent_of_heat": 8.8}, {"branch": 3, "at": "q = (1/9, 0, 0)", "equivalent_wavevectors": 6, "frequency_cm-1": 45, "speed_km_per_s": 5.5, "lifetime_ps": 19, "percent_of_heat": 6.1}, {"branch": 1, "at": "q = (1/9, 0, 1/5)", "equivalent_wavevectors": 12, "frequency_cm-1": 27, "speed_km_per_s": 2.3, "lifetime_ps": 44, "percent_of_heat": 4.5}, {"branch": 3, "at": "q = (1/9, 0, 1/5)", "equivalent_wavevectors": 12, "frequency_cm-1": 53, "speed_km_per_s": 4.7, "lifetime_ps": 8.5, "percent_of_heat": 3.5}, {"branch": 6, "at": "q = (1/9, 1/9, 1/5)", "equivalent_wavevectors": 6, "frequency_cm-1": 81, "speed_km_per_s": 4.3, "lifetime_ps": 20, "percent_of_heat": 2.8}, {"branch": 7, "at": "q = (2/9, 0, 1/5)", "equivalent_wavevectors": 12, "frequency_cm-1": 90, "speed_km_per_s": 3.6, "lifetime_ps": 14, "percent_of_heat": 2.5}, {"branch": 3, "at": "q = (0, 0, 1/5)", "equivalent_wavevectors": 2, "frequency_cm-1": 30, "speed_km_per_s": 3.7, "lifetime_ps": 41, "percent_of_heat": 2.1}, {"branch": 6, "at": "q = (2/9, 0, 0)", "equivalent_wavevectors": 6, "frequency_cm-1": 85, "speed_km_per_s": 4.5, "lifetime_ps": 14, "percent_of_heat": 2.0}], "heat_capacity_weighted_anharmonic_linewidth_percent_of_frequency": 1.9, "cubic_forces_at_classical_thermal_displacements_percent_of_harmonic": 14, "four_phonon_percent_of_heat_carrying_phonons_scattering": 8, "tunnelling_percent_of_conductivity": 5}, "structure": {"cell": {"a": 5.364, "c": 8.656}, "sites": [["Bi", "2c", "1/3", "2/3", 0.25], ["Mg", "2b", 0, 0, 0], ["Ir", "2d", "2/3", "1/3", 0.25], ["O", "12i", 0.0348, 0.3609, 0.6282]], "relaxed_in": "r²SCAN", "starting_structure": "a calculated one from the Alexandria database"}, "ground_state": {"method": "r²SCAN", "program": "dft", "energy_above_hull_meV_per_atom": 67, "magnetic_order": "antiferromagnetic"}, "notes_on_the_results": {"notes": ["The conductivity would be 10% higher without four-phonon scattering, and 1% lower in the relaxation-time approximation.", "Our own correction for the longest sound waves, which phono3py's mesh samples poorly, gives 12% of the conductivity.", "The grains' walls are taken to scatter every phonon. The conductivity in grains includes 0.27 W/(m K) of tunnelling, which was calculated again with the walls' scattering added to the modes' widths. The values by axis within one grain include tunnelling.", "Tunnelling isn't calculated again for the mean values without four-phonon scattering and with one isotope of each element, but is held at 0.27 W/(m K).", "By the fitted force constants, the lowest optical mode at Γ is 57 cm⁻¹, moving the atoms mostly along c, with 91% of its kinetic energy on Bi; and the lowest mode of the waves that double the cell, at A, is 47 cm⁻¹, moving the atoms mostly perpendicular to c, with 45% of its kinetic energy on Bi, 36% on Ir and 16% on O. A mode can be low because its atoms are heavy, so these shares needn't show which atom is held most loosely.", "A separate calculation of its harmonic spectrum, by frozen waves, found no imaginary mode at its own wavevectors.", "The remaining notes are on the crystal's structure and ground state.", "Without a U, the gap in r²SCAN of a compound with moments on an open d shell can be several times too narrow."]}, "run_times": {"this_property": ["Drawing of randomly displaced supercells: 2 s on 4 vCPUs (AMD EPYC).", "r²SCAN single point, 82 runs (spin-polarised): from 30 s (54 atoms, 3×3×3 k-mesh) to 2.7 min (90 atoms, 48 k-points) on 16 vCPUs, summing to 91 min.", "PBEsol+U single point, 10 runs (18 atoms, spin-polarised): from 6 s (24 k-points, light settings) to 35 s (192 k-points) on 4 vCPUs (AMD EPYC), summing to 3.1 min.", "PBEsol+U search for the lowest filling of the orbitals, 2 runs (18 atoms, 18 k-points, spin-polarised, light settings): 6 to 10 s each on 4 vCPUs (AMD EPYC).", "PBEsol+U relaxation (18 atoms, 144 k-points, spin-polarised, 6 steps): 16 s on 16 vCPUs (AMD EPYC).", "PBEsol+U single point with band energies, 4 runs (18 atoms, 245 k-points, spin-polarised): from 12 s (bands at 12 k-points) to 27 s (bands at 93 k-points) on 16 vCPUs (AMD EPYC), summing to 77 s.", "PBEsol+U DFPT permittivity and Born charges with their ground state (18 atoms, 245 k-points, 605-point k-mesh for the density and further k-points of its own for the field's response, spin-polarised): 2.1 min on 32 vCPUs (AMD EPYC).", "phono3py and FourPhonon, phonon Boltzmann transport with three-phonon scattering and randomly sampled four-phonon processes, after a fit of force constants to given forces (18 atoms, 405 three-phonon q-points): 3.5 min on 16 vCPUs (AMD EPYC).", "Together these used 27 vCPU-hours."]}}